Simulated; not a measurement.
{"formula": "MgZnSe2", "space_group": "P-4m2", "property": "a dopant's or impurity's charge states, levels and formation energy", "of": {"defect": "Co on Mg's site"}, "series": ["Guests on Mg's site in MgZnSe2 (P-4m2)", "Co on Mg's site in different crystals"], "results": {"r²SCAN+rVV10": {"method": {"name": "r²SCAN+rVV10 supercell at one k-point, searched from several starting structures in PBEsol, corrected for its size, and set against HSE06's band edges, with the energies of the states that are stable or nearly so from a larger supercell of 96 atoms", "program": "VASP 6.6.1 for the supercells and the alignment of the band edges, and our DFT code for the host's permittivities, gap in HSE06 and competing phases, with our own scripts for the search, the relaxations and the size correction", "known_error": "As it's run here, against 45 measured levels of 3d metals on a site (19 in Si or Ge), this method was 0.21 eV off on average, or 17% of the gap (101% at worst), and mostly too high, where guessing mid-gap is 24% off. Any that it didn't find in the gap (8) count as at its edge. That missed our pass mark, since it often mistook the change from one guest to another. As it's run here, 30 levels of 3d metals were 0.19 eV from measured ones on average, or 22% of their mean depth, and mostly too high. Any that it didn't find in the gap (1) count as at its edge. The tests of the method as it's run here weren't blind: the calculation, and our rules for which values count, were refined after results on those cases had been seen, though nothing was fitted to them. With earlier builds and no larger supercell, a blind test passed our mark on 28 levels of Ti to Cu, nearly all in tetrahedral semiconductors, whose depths were 0.18 eV from measured ones on average (21% of the mean depth), though both in gaps of over 3.5 eV were 0.8 eV too high. Formation energies were checked only for 8 interstitial 3d metals in Si, and were 0.43 eV (16%) from measured ones on average, and mostly too low.", "formation_energies": "They are VASP's, all lowered by 0.05 eV, which is our DFT code's difference from it on single points at a charge of 0, each with its own elements. That is because VASP's PAW files here are lighter."}, "values": {"host_band_gap_in_HSE06_eV": 2.94, "stable_charges": [1, 0, -1], "transition_levels": [{"charges": "+1/0", "above_valence_band_eV": 0.27, "below_conduction_band_eV": 2.67}, {"charges": "0/-1", "above_valence_band_eV": 2.68, "below_conduction_band_eV": 0.26}], "formation_energy_with_fermi_level_at_valence_band_top_eV": {"+2": 0.17, "+1": -0.2, "0": 0.07, "-1": 2.75}, "formation_energy_with_fermi_level_in_mid_gap_eV": 0.07, "growth_for_these_energies": {"favours_the_defect": "most", "chemical_potentials_from_elements_at_0_K_eV": {"Co": 0.0, "Mg": -2.31}, "in_equilibrium_with": ["the phases into which the crystal would decompose, in its place", "elemental Co", "solid Co₃Se₄ from the Materials Project", "solid MgSe from the Materials Project"]}, "unpaired_electrons": {"+1": 4, "0": 3, "-1": 2}, "capture_of_a_carrier": {"charge_before": 1, "captures": "electron", "zero_phonon_line_eV": 2.67, "relaxation_energy_eV": 0.24, "mean_phonon_energy_meV": 28, "huang_rhys_factor": 8.6, "classical_barrier_to_nonradiative_capture_eV": 6.02, "emission_peak_if_radiative_eV": 2.43, "emission_width_at_300_K_eV": 0.28}}, "bader_charges": {"method": "Bader's partition of r²SCAN+rVV10's density in our DFT code, on VASP's structures and spins, in units of e. They are usually much smaller than formal charges.", "by_the_cell's_charge": {"+1": {"guest": 0.91, "atom_that_it_replaces": 1.65, "nearest_neighbours": [{"element": "Se", "count": 4, "mean_charge": -0.95, "in_the_perfect_crystal": -1.25}]}, "0": {"guest": 0.85, "atom_that_it_replaces": 1.65, "nearest_neighbours": [{"element": "Se", "count": 4, "mean_charge": -1.04, "in_the_perfect_crystal": -1.25}]}, "−1": {"guest": 0.54, "atom_that_it_replaces": 1.65, "nearest_neighbours": [{"element": "Se", "count": 4, "mean_charge": -1.07, "in_the_perfect_crystal": -1.25}]}}}, "second_code": {"method": "Our DFT code repeated the stable states in r²SCAN+rVV10 as single points on VASP's structures and spins, with its own PAW files and its own energies of the elements. It then searched each for a lower electronic state, with the spin free and the atoms held. The structures, the band edges, any change in a larger supercell and any hydrogen-like estimate are taken from the first calculation, so those aren't checked.", "levels_above_valence_band": {"(+1/0)": {"VASP_eV": 0.27, "dft_eV": 0.27, "difference_as_percent_of_the_gap": 0.0}, "(0/−1)": {"VASP_eV": 2.68, "dft_eV": 2.69, "difference_as_percent_of_the_gap": 0.5}}, "formation_energy_from_the_elements_in_mid_gap": {"VASP_eV": 2.43, "dft_eV": 2.38, "difference_as_percent": -1.9}, "search_by_charge": {"+1": "It found no state more than 0.05 eV lower.", "0": "It found no state more than 0.05 eV lower.", "−1": "It found no state more than 0.05 eV lower."}}}, "HSE06": {"method": {"name": "HSE06 supercell at one k-point, with the atoms relaxed from where r²SCAN+rVV10 left them after a search in PBEsol, and corrected for its size, with r²SCAN+rVV10's changes of energy in a larger supercell of 96 atoms", "program": "Our DFT code, after the semilocal runs in VASP 6.6.1, with our own scripts for the search, the relaxations and the size correction", "known_error": "As it's run here, against 45 measured levels of 3d metals on a site (19 in Si or Ge), this method was 0.18 eV off on average, or 16% of the gap (101% at worst), where guessing mid-gap is 24% off. Any that it didn't find in the gap (7) count as at its edge. That missed our pass mark, since it often mistook the change from one guest to another. As it's run here, 30 levels of 3d metals were 0.18 eV from measured ones on average, or 21% of their mean depth. Any that it didn't find in the gap (5) count as at its edge. The tests of the method as it's run here weren't blind: the calculation, and our rules for which values count, were refined after results on those cases had been seen, though nothing was fitted to them."}, "values": {"host_band_gap_eV": 2.94, "stable_charges": [0, -1], "transition_levels": [{"charges": "0/-1", "above_valence_band_eV": 2.92, "below_conduction_band_eV": 0.02}]}}, "DD-RSH-CAM": {"method": {"name": "DD-RSH-CAM supercell at one k-point, with the atoms relaxed from where r²SCAN+rVV10 left them after a search in PBEsol, and corrected for its size, with r²SCAN+rVV10's changes of energy in a larger supercell of 96 atoms", "program": "Our DFT code, after the semilocal runs in VASP 6.6.1, with our own scripts for the search, the relaxations and the size correction", "known_error": "As it's run here, against 42 measured levels of 3d metals on a site (19 in Si or Ge), this method was 0.23 eV off on average, or 19% of the gap (89% at worst), where guessing mid-gap is 24% off. Any that it didn't find in the gap (7) count as at its edge. That missed our pass mark, since it often mistook the change from one guest to another. It gave no value for 3 more. As it's run here, 27 levels of 3d metals were 0.44 eV from measured ones on average, or 51% of their mean depth. We count that as a miss. Any that it didn't find in the gap (7) count as at its edge. It gave no value for 3 more, which may be the harder ones. The tests of the method as it's run here weren't blind: the calculation, and our rules for which values count, were refined after results on those cases had been seen, though nothing was fitted to them."}, "values": {"host_band_gap_eV": 3.75, "stable_charges": [0], "transition_levels": []}}}, "agreement": "The functionals r²SCAN+rVV10, HSE06 and DD-RSH-CAM disagree on whether this defect can turn positive (a donor level) or negative (an acceptor level): in r²SCAN+rVV10 it is stable at a charge of +1, 0 and −1; in HSE06 at 0 and −1; in DD-RSH-CAM at 0. A level counts here however deep it is, and needn't dope the crystal. The one level that can be compared is (0/−1): r²SCAN+rVV10 and HSE06 put it 91% and 99% of the way up their gaps, and differ by 8% of the gap. These results aren't independent: the hybrids start from r²SCAN+rVV10's structures and spins, or from each other's, and try no other charge, and r²SCAN+rVV10 takes HSE06's band edges.", "formation_energy_from_the_elements_in_mid_gap": {"about": "The guest comes from its element at 0 K, and any atom that it replaces returns to its own, so no compound limits their chemical potentials. The Fermi level is in the middle of HSE06's gap, and each method has its own lowest charge there. The elements have r²SCAN's structures and magnetic orders in each method, but for weak moments and moves worth under 0.05 eV, and any change that r²SCAN found in a larger supercell is added in each. Unless it's noted otherwise, the r²SCAN and rev-vdW-DF2 values are VASP's, shifted by our DFT code's difference from it on single points in r²SCAN. The HSE06 value comes from the same code and supercells as its levels, with no dispersion forces. The rev-vdW-DF2 value comes from single points in VASP on r²SCAN's structures and spins, at each charge within 0.5 eV of the lowest in r²SCAN. HSE06's and rev-vdW-DF2's formation energies haven't been checked against measurements. HSE06's value rests on elemental Co, and a hybrid is poorly suited to a magnetic metal.", "r²SCAN+rVV10": {"program": "VASP, shifted towards our DFT code", "charge": 0, "energy_eV": 2.38}, "HSE06": {"program": "our DFT code", "charge": 0, "energy_eV": 1.19, "by_charge_with_fermi_level_at_valence_band_top_eV": {"0": 1.19, "−1": 4.11}}, "rev-vdW-DF2": {"program": "VASP, shifted towards our DFT code", "charge": 0, "energy_eV": 2.79}, "agreement": {"on_the_sign": "they agree", "spread_eV": 1.6, "spread_as_percent_of_the_mean_size": 75}}, "explaining_quantities": {"about": "These are for the first supercell, and the charges that came out stable, except those whose energy is only an estimate. Each functional relaxes from the last one's structure, and stops once it's predicted to gain under 8 meV more (16 in r²SCAN, after its first step), so distances may be a few hundredths of an Å off its own minimum, or still the last one's. One k-point can split bonds that should be equal, by as much as 6% for a soft centre in a narrow gap, and so a splitting of that size doesn't show a real distortion. A guest's move off its site may be false too. Orbitals are Kohn–Sham ones at the supercell's one k-point, which misses the band edges, and count from that functional's own valence-band top with no correction for the cell's charge, so they aren't transition levels. The nearest atoms needn't all be bonded.", "host_band_edges_on_r²SCAN+rVV10's_structure_with_the_mean_potentials_aligned": {"r²SCAN+rVV10": {"valence_band_top_eV": 0.0, "conduction_band_bottom_eV": 2.42}, "HSE06": {"valence_band_top_eV": -0.35, "conduction_band_bottom_eV": 2.6}}, "host_static_permittivity_in_r²SCAN_principal_values": [7.8, 8.1, 8.1], "r²SCAN+rVV10": {"moments_and_shares": "within VASP's atomic spheres", "nearest_atoms_of_the_replaced_atom_Å": {"Se": [2.55, 2.55, 2.55, 2.55]}, "by_charge": {"+1": {"nearest_atoms_Å": {"Se": [2.39, 2.39, 2.4, 2.4]}, "guest_off_its_site_Å": 0.01, "largest_move_of_a_host_atom_Å": 0.17, "the_cell's_moment_μB": 4, "moment_on_the_guest_μB": 2.62, "highest_filled_orbital": {"eV": -0.21, "percent_on_the_guest": 7}, "lowest_empty_orbital": {"eV": 0.35, "percent_on_the_guest": 81}}, "0": {"nearest_atoms_Å": {"Se": [2.43, 2.43, 2.44, 2.44]}, "guest_off_its_site_Å": 0.01, "largest_move_of_a_host_atom_Å": 0.12, "the_cell's_moment_μB": 3, "moment_on_the_guest_μB": 2.45, "highest_filled_orbital": {"eV": 0.12, "percent_on_the_guest": 75}, "lowest_empty_orbital": {"eV": 2.12, "percent_on_the_guest": 86}}, "-1": {"nearest_atoms_Å": {"Se": [2.41, 2.44, 2.44, 2.47]}, "guest_off_its_site_Å": 0.15, "largest_move_of_a_host_atom_Å": 0.17, "the_cell's_moment_μB": 2, "moment_on_the_guest_μB": 1.86, "highest_filled_orbital": {"eV": 2.29, "percent_on_the_guest": 86}, "lowest_empty_orbital": {"eV": 3.44, "percent_on_the_guest": 10}}}}, "HSE06": {"moments_and_shares": "Hirshfeld's and Voronoi's, in our DFT code", "nearest_atoms_of_the_replaced_atom_Å": {"Se": [2.54, 2.54, 2.54, 2.54]}, "by_charge": {"0": {"nearest_atoms_Å": {"Se": [2.45, 2.46, 2.46, 2.46]}, "guest_off_its_site_Å": 0.01, "largest_move_of_a_host_atom_Å": 0.09, "the_cell's_moment_μB": 3, "moment_on_the_guest_μB": 2.63, "highest_filled_orbital": {"eV": -0.14, "percent_on_the_guest": 5}, "lowest_empty_orbital": {"eV": 3.39, "percent_on_the_guest": 66}}, "-1": {"nearest_atoms_Å": {"Se": [2.42, 2.46, 2.47, 2.48]}, "guest_off_its_site_Å": 0.15, "largest_move_of_a_host_atom_Å": 0.14, "the_cell's_moment_μB": 2, "moment_on_the_guest_μB": 1.9, "highest_filled_orbital": {"eV": 1.98, "percent_on_the_guest": 74}, "lowest_empty_orbital": {"eV": 4.04, "percent_on_the_guest": 2}}}}, "DD-RSH-CAM": {"moments_and_shares": "Hirshfeld's and Voronoi's, in our DFT code", "nearest_atoms_of_the_replaced_atom_Å": {"Se": [2.54, 2.54, 2.54, 2.54]}, "by_charge": {"0": {"nearest_atoms_Å": {"Se": [2.51, 2.51, 2.51, 2.51]}, "guest_off_its_site_Å": 0.01, "largest_move_of_a_host_atom_Å": 0.04, "the_cell's_moment_μB": 3, "moment_on_the_guest_μB": 2.84, "highest_filled_orbital": {"eV": -0.2, "percent_on_the_guest": 3}, "lowest_empty_orbital": {"eV": 4.75, "percent_on_the_guest": 4}}}}}, "structure": {"host": {"relaxed_in": "r²SCAN+rVV10", "relaxed_by": "our DFT code", "cell": {"a": 4.081, "c": 5.816}, "sites": [["Mg", "1a", 0, 0, 0], ["Zn", "1c", 0.5, 0.5, 0.5], ["Se", "2g", 0, 0.5, 0.2628]], "starting_structure": "an ordered model of a disordered alloy, made by putting other elements into a structure from the Materials Project or the Crystallography Open Database and relaxing it with the learned potential PET-OMat"}, "defect_in_r²SCAN+rVV10": {"supercell_vectors_Å": [[-4.081, -8.161, -5.816], [4.081, -8.161, 5.816], [-8.161, 4.081, 5.816]], "the_16_nearest_atoms_from_the_guest_by_charge_Å": {"+1": [["Se", 1.9, 0.0, -1.46], ["Se", -1.9, 0.0, -1.46], ["Se", -0.01, 1.9, 1.46], ["Se", 0.01, -1.91, 1.45], ["Mg", -4.04, 0.01, 0.04], ["Mg", 4.06, -0.02, 0.01], ["Mg", 0.01, 4.08, -0.01], ["Zn", -2.06, -2.02, 2.89], ["Mg", -0.01, -4.08, -0.03], ["Zn", 2.07, 2.0, 2.9], ["Zn", 2.01, -2.07, -2.89], ["Zn", 2.02, 2.07, -2.89], ["Zn", 2.07, -2.01, 2.89], ["Zn", -2.0, 2.08, -2.9], ["Zn", -2.08, 2.01, 2.9], ["Zn", -2.01, -2.08, -2.91]], "0": [["Se", 0.0, -1.96, 1.45], ["Se", 1.95, 0.0, -1.46], ["Se", 0.0, 1.96, 1.45], ["Se", -1.95, 0.01, -1.46], ["Mg", -4.05, 0.02, 0.02], ["Zn", 2.03, 2.01, 2.87], ["Zn", -2.03, -2.02, 2.87], ["Zn", 2.03, -2.01, 2.87], ["Zn", -2.02, 2.02, 2.88], ["Zn", 2.03, 2.03, -2.87], ["Mg", 4.06, -0.01, -0.01], ["Zn", -2.01, -2.02, -2.89], ["Zn", -2.01, 2.03, -2.89], ["Zn", 2.02, -2.03, -2.89], ["Mg", -0.01, -4.07, -0.02], ["Mg", 0.0, 4.08, -0.01]], "-1": [["Se", -1.89, -0.02, -1.49], ["Se", 0.16, 1.91, 1.51], ["Se", 0.16, -1.93, 1.49], ["Se", 2.06, -0.02, -1.36], ["Mg", -3.91, 0.0, 0.05], ["Zn", -1.89, 2.01, -2.85], ["Zn", -1.83, 2.01, 2.91], ["Zn", -1.82, -2.04, 2.91], ["Zn", -1.9, -2.04, -2.86], ["Mg", 0.14, 3.99, 0.06], ["Mg", 0.14, -4.02, 0.06], ["Zn", 2.16, 1.95, -2.79], ["Zn", 2.17, -1.99, -2.8], ["Zn", 2.14, 2.02, 2.94], ["Zn", 2.13, -2.05, 2.93], ["Mg", 4.17, -0.02, 0.04]]}}}, "notes": {"on all the methods": ["Charges from +3 to −3 were calculated, in a supercell of 48 atoms whose images lie 10.8 Å apart. There, at one mean-value k-point, away from Γ, VASP relaxed 49 defect structures with PBEsol, and then, with r²SCAN+rVV10, the best at each charge that the defect held. A relaxation stops, often at its first step in the second functional, once it is predicted to gain under 4 meV more in the first or 8 meV in the second (16 after its first step), and that gain is counted. One that runs out of steps may have up to 50 meV left. The size correction (after Kumagai and Oba) uses a static permittivity of 7.8 to 8.1 by axis. Of the structures in PBEsol, 16 began from random distortions, at charges of +2, +1, 0 and −1. Where PBEsol left other forms near the best there, the lowest few were relaxed in r²SCAN+rVV10 too. That stage found no clearly lower state that is counted.", "Only the nearest neighbours are listed, so longer bonds may be left out.", "Every value leaves out spin–orbit coupling, which in r²SCAN+rVV10 narrows the host's gap by 0.12 eV (5%).", "The host was relaxed with its symmetry kept. On a coarser k-mesh that both codes took, VASP's gap with the supercell's PAW files differs from our DFT code's in HSE06 by −0.015 eV (−0.5%), and in DD-RSH-CAM by −0.023 eV (−0.6%).", "DD-RSH-CAM's share of exact exchange comes from the electronic permittivity in r²SCAN, and wasn't made self-consistent. Fitted to the screening in the random-phase approximation on r²SCAN's bands, its inverse range is 1.19 Å⁻¹.", "The search can still miss a lower structure. In 91 settled defects of a random sample, twelve further random starting structures at each charge that they held lowered the least energy at some Fermi level by over 0.1 eV in 11, in r²SCAN's first supercell. The median of those falls was 0.4 eV (17% of the gap), and the largest 1.9 eV. Counting unstable charges too, 27 of 424 states fell by over 0.1 eV. This record's values include no such further random structures.", "To scale any error here, 0.1 eV is 3.4% of this crystal's gap in HSE06. The tests and other runs of ours that the methods' notes cite mostly used earlier builds of the programs."], "on r²SCAN+rVV10": ["Aligned by the mean electrostatic potential, HSE06's valence-band top lies 0.35 eV below r²SCAN+rVV10's, and its conduction-band bottom 0.18 eV above r²SCAN+rVV10's, whose gap is 2.42 eV with the supercell's settings. Unless it is said below, a deep level stays put while those edges move, so its depth changes by that edge's shift.", "With r²SCAN+rVV10, VASP also relaxed the states that are stable or nearly so in a larger supercell, of 96 atoms whose images lie 14.2 Å apart, and corrected them likewise. That changed their energies by +0.01 eV at +1, 0.00 eV at 0 and −0.02 eV at −1. The results include those changes, while the structures and the relaxation that follows a capture are the first cell's. Any other charge takes the change of the nearest one that was repeated. Counting from the valence-band top, the first cell alone gave (+1/0) at 0.28 eV; (0/−1) at 2.69 eV.", "At a charge of +1, with four unpaired electrons and 76% of the atoms' spin on one Co, it has 4 Se at 2.40 Å, where Mg had 4 Se at 2.55 Å. At a charge of 0, with three unpaired electrons and 90% of the atoms' spin on one Co, it has 4 Se at 2.44 Å, where Mg had 4 Se at 2.55 Å. At a charge of −1, with two unpaired electrons and 97% of the atoms' spin on one Co, it has 4 Se at 2.41 to 2.47 Å, where Mg had 4 Se at 2.55 Å.", "These energies put the crystal 29 meV per atom above its competing phases of other formulas, which is within the functional's error, so it is taken as level with them, which narrows the chemical potentials' range or fixes them.", "At a charge of +1 the defect can capture an electron from the conduction-band bottom, which frees 2.67 eV. The atoms then move, by 1.6 amu^½ Å in mass-weighted distance, and give 0.24 eV to phonons, so the emission peaks at 2.43 eV. Of that relaxation, 0.11 eV is the correction for the cell's size, mostly for the ions' polarisation beyond it. The motion and its forces are only those within the cell. By the forces that set off that motion, the phonons' mean energy is 28 meV, and so the Huang–Rhys factor is 8.6. That makes the band 0.20 eV wide at half its height in the cold, and 0.28 eV at 300 K. The two states' parabolas cross 6.0 eV up, which is the classical barrier to capture without light. Any error in HSE06's gap passes into these energies. Stiff modes rule the phonons' mean energy, so the Huang–Rhys factor is a lower bound. This isn't the light of a transition within Co's own d or f shells, which wasn't calculated. In our tests of an earlier version of this method in GaN, emission peaks were 0.15 to 0.9 eV too low, or 4 to 26% of its gap.", "Where Co has a partly filled d or f shell, its levels are less sure, since r²SCAN misplaces such a shell.", "With the Fermi level at the valence-band top, the formation energy is 1.02 eV at a charge of +3, 7.12 eV at −2 and 12.26 eV at −3. By these runs those charges are never stable, and in a larger cell the defect may not keep them.", "With the Fermi level less than 0.20 eV above the valence-band top, or less than 0.19 eV below the conduction-band bottom, its energy is below zero, so it would form until it had pushed the Fermi level back.", "At a charge of +2, where it isn't stable, the last carriers may be the band's own, which only so small a cell holds near the defect. The level (+1/0) lies inside r²SCAN's own valence band, and would leave the gap if it moved with that edge to HSE06's. HSE06 often makes so wide a gap too narrow, by a few tenths of an eV or, in the widest, by over 2 eV, so levels may lie further from one edge or both than is given, and one just inside the true gap may be missed. The edges' error also passes into the formation energies of charged states, and of those with a shallow or localised carrier.", "The chemical potentials rest on energies at 0 K in r²SCAN+rVV10, by our DFT code, of the elements, the host and any competing phases, each relaxed within its symmetry and searched for lower magnetic states in small cells. Those phases were picked from lists of known and predicted crystals by earlier calculations and learned potentials' estimates, so one may have been missed. Unmeasured cells that seem to be only the host with a little of the guest weren't counted."], "on HSE06": ["Our DFT code then relaxed the perfect cell and ten of the defect's structures in HSE06, on the same lattice but without dispersion forces. The perfect cell's atoms moved by up to 0.01 Å, which gained 0.00 eV, and the defect's structures were given the same moves beforehand. The valence-band top and the gap of 2.94 eV are HSE06's by our DFT code for the crystal's own cell, whose atoms were relaxed likewise, but on a k-mesh and with its symmetry kept. That hardly changed the gap.", "At each structure's end our DFT code searched for a lower electronic state, with the net spin free. The atoms were held in that search, so it can miss a state that is lower only once they have moved. At a charge of +3 it found a state 0.21 eV lower, with a net moment of 0.0 μB, which isn't counted, since a carrier is in a band or a wide orbital there, which gains too much by exchange with itself in so small a cell. At a charge of −3 it found a state 1.26 eV lower, with a net moment of 2.0 μB, which isn't counted, since a carrier is in a band or a wide orbital there, which gains too much by exchange with itself in so small a cell.", "With r²SCAN+rVV10, VASP also relaxed the states that are stable or nearly so in a larger supercell, of 96 atoms whose images lie 14.2 Å apart, and corrected them likewise. That changed their energies by +0.01 eV at +1, 0.00 eV at 0 and −0.02 eV at −1. HSE06 wasn't run in that cell, and its energies at those charges are given the same changes. Any other charge takes the change of the nearest one that was repeated.", "As the Fermi level rises through the gap, the defect's charge goes from 0 to −1. (0/−1) lies 2.92 eV above the valence-band top and 0.02 eV below the conduction-band bottom. No positive state was found to be stable in the gap (though the crossing (+1/0) lies only 0.25 eV inside the valence band).", "Counting from the valence-band top, the study from r²SCAN+rVV10's energies, in the same gap, has (+1/0) at 0.27 eV; (0/−1) at 2.68 eV.", "At a charge of 0, with three unpaired electrons and 88% of the atoms' spin on one Co, it has 4 Se at 2.46 Å, where Mg had 4 Se at 2.55 Å. At a charge of −1, with two unpaired electrons and 94% of the atoms' spin on one Co, it has 4 Se at 2.42 to 2.48 Å, where Mg had 4 Se at 2.55 Å.", "In HSE06 some of the charge is in a band at a charge of −2, so that state is left out.", "The defect's own relaxation in HSE06 gained 0.05 eV at +3, 0.12 eV at +2, 0.00 eV at +1, 0.01 eV at 0, 0.01 eV at −1 and 0.17 eV at −3.", "Where Co has a partly filled d or f shell, its levels are less sure, since its starting structures and spins come from semilocal functionals, and a hybrid too can misplace such a shell.", "The level (0/−1) lies so near the conduction-band bottom that the charge −1 may not be stable. HSE06 often makes so wide a gap too narrow, by a few tenths of an eV or, in the widest, by over 2 eV, so levels may lie further from one edge or both than is given, and one just inside the true gap may be missed."], "on DD-RSH-CAM": ["Our DFT code then relaxed the perfect cell and eleven of the defect's structures in DD-RSH-CAM, on the same lattice but without dispersion forces. The perfect cell's atoms moved by up to 0.02 Å, which gained 0.04 eV, and the defect's structures were given the same moves beforehand. The valence-band top and the gap of 3.75 eV are DD-RSH-CAM's by our DFT code for the crystal's own cell, whose atoms were relaxed likewise, but on a k-mesh and with its symmetry kept. That widened the gap by 0.01 eV. DD-RSH-CAM's share of exact exchange falls from 100% at short range to 19% at long range, which is the inverse of the crystal's electronic permittivity, and is half way between at 0.4 Å.", "At each structure's end our DFT code searched for a lower electronic state, with the net spin free. The atoms were held in that search, so it can miss a state that is lower only once they have moved. At a charge of +2 the state that counts is that search's, with three unpaired electrons, and lies 0.20 eV below the state with three unpaired electrons from which the search began, which is part of its gain on relaxing.", "With r²SCAN+rVV10, VASP also relaxed the states that are stable or nearly so in a larger supercell, of 96 atoms whose images lie 14.2 Å apart, and corrected them likewise. That changed their energies by +0.01 eV at +1, 0.00 eV at 0 and −0.02 eV at −1. DD-RSH-CAM wasn't run in that cell, and its energies at those charges are given the same changes. Any other charge takes the change of the nearest one that was repeated.", "The defect is neutral at every Fermi level, with no level found in the gap. No positive state was found to be stable in the gap (though the crossing (+1/0) lies only 0.23 eV inside the valence band). No negative state was found to be stable in the gap.", "Counting from the valence-band top, the study from r²SCAN+rVV10's energies, in HSE06's gap of 2.9 eV, has (+1/0) at 0.27 eV; (0/−1) at 2.68 eV. That puts (+1/0) 2.67 eV and (0/−1) 0.26 eV below HSE06's conduction-band bottom.", "At a charge of 0, with three unpaired electrons and 95% of the atoms' spin on one Co, it has 4 Se at 2.51 Å, where Mg had 4 Se at 2.54 Å.", "In DD-RSH-CAM some of the charge is in a band at a charge of +3, −2 and −3, so those are left out.", "The defect's own relaxation in DD-RSH-CAM gained 0.51 eV at +2, 0.15 eV at +1, 0.07 eV at 0 and 0.06 eV at −1.", "Where Co has a partly filled d or f shell, its levels are less sure, since its starting structures and spins come from semilocal functionals, and a hybrid too can misplace such a shell."]}, "run_times": ["HSE06 single point, with a search for lower states, in our DFT code (48 atoms): 342 s on 8 vCPUs (Intel Xeon).", "HSE06 relaxation, with a search for lower states, in our DFT code, 11 runs (48 atoms): 229 to 5,962 s each on 8 vCPUs (AMD EPYC, Intel Xeon).", "HSE06 band edges of the host in our DFT code, 2 runs (4 atoms): 8 s each on 16 vCPUs (AMD EPYC).", "HSE06 relaxation of the host's own cell in our DFT code (4 atoms): 27 s on 8 vCPUs (Intel Xeon).", "DD-RSH-CAM single point, with a search for lower states, in our DFT code (48 atoms): 357 s on 8 vCPUs (AMD EPYC).", "DD-RSH-CAM relaxation, with a search for lower states, in our DFT code, 12 runs (48 atoms): 247 to 9,226 s each on 8 vCPUs (AMD EPYC, Intel Xeon).", "DD-RSH-CAM band edges of the host in our DFT code, 2 runs (4 atoms): 10 to 22 s each on 16 vCPUs (AMD EPYC, Intel Xeon).", "DD-RSH-CAM relaxation of the host's own cell in our DFT code (4 atoms): 16 s on 8 vCPUs (Intel Xeon).", "HSE06 single point of a reference in our DFT code, 2 runs (2 atoms): 15 to 239 s each on 8 vCPUs (AMD EPYC).", "r²SCAN+rVV10 single point, with a search for lower states, in our DFT code, 4 runs (48 atoms): 41 to 361 s each on 8 vCPUs (AMD EPYC, Intel Xeon).", "r²SCAN+rVV10 single point of a reference in our DFT code, 2 runs (2 atoms): 4 to 22 s each on 8 vCPUs (AMD EPYC)."]}